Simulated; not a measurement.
{"formula": "Ba5CaAg4", "space_group": "C2/m", "property": "electric field gradients and quadrupole couplings", "method": {"name": "r²SCAN", "program": "dft", "known_error": "In our tests on 74 crystals, none a known magnet or with a U, 83 quadrupole couplings lay typically 10% from the measured ones, but small ones can be far off, and in four salts with nearly degenerate d orbitals Fe's Mössbauer splittings were mostly 1.6 to 3 times too large."}, "notes": ["The gradients are for atoms at rest. Vzz is the tensor's principal value of largest size. A coupling is the size of eQVzz/h, for the isotope's tabulated quadrupole moment Q (Stone, IAEA, INDC(NDS)-0833, 2021). A site's number counts its element's sites in the structure's order.", "The remaining notes are on the crystal's structure and ground state.", "r²SCAN can give a metal moments that are too large, or that the real one lacks, and can choose the wrong order."], "caution": "Some of these results are doubtful; see the notes after them.", "values": {"sites": {"Ba1": {"Vzz_1e21_V_per_m2": 6.75, "asymmetry": 0.97, "isotope": "137Ba", "quadrupole_coupling_size_MHz": 38.5, "highest_NQR_line_MHz": 22.1}, "Ba2": {"Vzz_1e21_V_per_m2": 7.32, "asymmetry": 0.3, "isotope": "137Ba", "quadrupole_coupling_size_MHz": 41.8, "highest_NQR_line_MHz": 21.2}, "Ba3": {"Vzz_1e21_V_per_m2": 2.57, "asymmetry": 0.25, "isotope": "137Ba", "quadrupole_coupling_size_MHz": 14.6, "highest_NQR_line_MHz": 7.4}, "Ca": {"Vzz_1e21_V_per_m2": 3.79, "asymmetry": 0.37, "isotope": "43Ca", "quadrupole_coupling_size_MHz": 3.74, "highest_NQR_line_MHz": 0.79}, "Ag1": {"Vzz_1e21_V_per_m2": 6.09, "asymmetry": 0.14}, "Ag2": {"Vzz_1e21_V_per_m2": 5.37, "asymmetry": 0.16}}}, "structure": {"cell": {"a": 21.648, "b": 4.85, "c": 8.618, "beta": 111.87}, "sites": [["Ba", "2a", 0, 0, 0], ["Ba", "4i", 0.3092, 0, 0.904], ["Ba", "4i", 0.3531, 0, 0.4613], ["Ca", "2c", 0, 0, 0.5], ["Ag", "4i", 0.1262, 0, 0.8086], ["Ag", "4i", 0.4601, 0, 0.2528]], "relaxed_in": "r²SCAN", "starting_structure": "a calculated one from the Alexandria database"}, "ground_state": {"method": "r²SCAN", "program": "dft", "energy_above_hull_meV_per_atom": 48, "magnetic_order": "ferromagnetic", "kind_of_order_is_decided_in_this_method": false}, "notes_on_the_results": {"notes": ["At Ca, Ag1 and Ag2, a coarser mesh of k-points may change the gradient by up to a quarter, or by 0.04 × 10²¹ V/m² where it is small.", "The gradients are those of the magnetic state, whose order, uneven filling of the orbitals or slight distortion can give a site a gradient or an asymmetry that the structure's symmetry forbids. Where it makes a site's atoms differ, the largest is given. Vzz runs from −6.62 to +6.75 at Ba1, from +7.08 to +7.32 at Ba2 and from +5.84 to +6.09 at Ag1. An NQR line leaves out the hyperfine field of that order, which would split it.", "Where the asymmetry is near 1, Vzz's sign and axis say little.", "The remaining notes are on the crystal's structure and ground state.", "The magnetic order is undecided, since a rougher run with opposed spins, which are slight within the atomic spheres, ended near or below parallel spins and wasn't followed up.", "A distortion to a lower symmetry strains the crystal by up to 0.4% and shifts atoms by up to 0.02 Å, which is averaged out in the structure that is given."]}, "run_times": {"this_property": ["r²SCAN single point with electric field gradients, with its SCF unconverged, 4 runs (20 atoms, spin-polarised): from 15 min (5×5×5 k-mesh) to 2.7 h (294 k-points) on 16 vCPUs (Intel Xeon), summing to 4.6 h.", "r²SCAN single point with electric field gradients, 2 runs (20 atoms, spin-polarised): 30 min (5×5×5 k-mesh) and 51 min (294 k-points) on 32 vCPUs (Intel Xeon).", "Together these used 116 vCPU-hours."]}}